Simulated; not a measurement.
{"formula": "CaMnNiGe2", "space_group": "I-4m2", "property": "relaxed structure and formation energy", "method": {"name": "r²SCAN", "program": "dft", "known_error": "On magnetic metals in our tests, it missed measured formation enthalpies by 0.08 eV per atom and volumes by 2% on average. Its competing phases and elements may have used any of our builds. Put on one zero, their energies agreed within 0.13 meV per atom in nine of ten, but about one magnetic run in fifty ended in another state."}, "notes": ["A learned potential took the relaxation's first steps, and DFT finished it. No distortion of lower symmetry was looked for, except any that an order of spins or orbitals brings, so the crystal may be unstable against one.", "The hull is built from a list of measured and predicted phases of these elements, in the same method. Most of those were relaxed by a learned potential and then loosely by DFT, which in a few left the potential's cell as it was.", "In our tests the cohesive energies of 22 transition metals missed by 0.4 eV per atom on average, and a compound carries its elements' errors in proportion.", "The states at the Fermi level are averaged over about 0.1 eV.", "Our list of phases has no other structure of this formula, so none was compared.", "r²SCAN can give a metal moments that are too large, or that the real one lacks, and can choose the wrong order."], "caution": "Some of these results are doubtful; see the notes after them.", "structure": {"cell": {"a": 4.029, "c": 10.642}, "sites": [["Ca", "2a", 0, 0, 0], ["Mn", "2c", 0, 0.5, 0.25], ["Ni", "2d", 0, 0.5, 0.75], ["Ge", "4e", 0, 0, 0.3803]], "relaxed_in": "r²SCAN", "before_relaxation": {"source": "a calculated one from the Alexandria database", "space_group": "I-4m2", "cell": {"a": 4.089, "c": 10.444}, "sites": [["Ca", "2a", 0, 0, 0], ["Mn", "2c", 0, 0.5, 0.25], ["Ni", "2d", 0, 0.5, 0.75], ["Ge", "4e", 0, 0, 0.3746]]}}, "values": {"formation_energy_eV_per_atom": -0.509, "energy_above_hull_meV_per_atom": 28, "cohesive_energy_eV_per_atom": 4.05, "band_gap_eV": 0.0, "states_at_fermi_level_per_eV_per_atom": 0.39, "unenhanced_sommerfeld_coefficient_mJ_per_K2_per_mol_of_atoms": 0.92, "density_g_per_cm3": 5.75, "volume_Å3_per_atom": 17.27, "magnetic_order": "antiferromagnetic", "kind_of_order_is_decided_in_this_method": true, "net_moment_μB_per_formula_unit": 0.0, "dimensions_of_bonding": 3, "is_polar": false, "nearest_neighbours_Å": {"Mn–Ge": 2.45, "Ni–Ge": 2.45, "Ca–Ge": 3.12}, "neighbours": {"Ca": "8 Ge at 3.12 Å, 4 Mn at 3.34 Å and 4 Ni at 3.34 Å", "Mn": "4 Ge at 2.45 Å, 4 Ni at 2.85 Å and 4 Ca at 3.34 Å", "Ni": "4 Ge at 2.45 Å, 4 Mn at 2.85 Å and 4 Ca at 3.34 Å", "Ge": "2 Mn at 2.45 Å, 2 Ni at 2.45 Å, 1 Ge at 2.55 Å and 4 Ca at 3.12 Å"}, "lowest_mixture_of_other_formulas": [{"formula": "CaMn2Ge2", "space_group": "I4/mmm", "share_of_atoms": 0.5, "formation_energy_eV_per_atom": -0.516, "structure_is_from": "the Materials Project"}, {"formula": "CaNi2Ge2", "space_group": "I4/mmm", "share_of_atoms": 0.5, "formation_energy_eV_per_atom": -0.557, "structure_is_from": "the Materials Project"}], "energy_above_that_mixture_meV_per_atom": 28}, "notes_on_the_results": {"notes": ["The formation energy is relative to fcc Ca, antiferromagnetic δ-Mn (lower in r²SCAN than its usual form), ferromagnetic fcc Ni and diamond Ge.", "In its magnetic order, a distortion strains the crystal by up to 0.5% and shifts atoms by up to 0.01 Å, which is averaged out in the structure that is given."]}, "run_times": {"relaxation_and_ground_state": ["The learned potential PET-OMat, first guess at the structure, which DFT may not use (5 atoms): 12 s on 4 vCPUs (Intel Xeon).", "r²SCAN single point, 6 runs (spin-polarised): from 8 s (5 atoms, 128 k-points) to 40 s (10 atoms, 256 k-points, light settings) on 4 vCPUs (AMD EPYC), summing to 2.2 min.", "r²SCAN single point, 4 runs (spin-polarised): from 14 s (10 atoms, 288 k-points, light settings) to 25 s (20 atoms, 128 k-points, light settings) on 16 vCPUs (AMD EPYC), summing to 72 s.", "r²SCAN relaxation (5 atoms, 512 k-points, spin-polarised, 6 steps): 25 s on 4 vCPUs (AMD EPYC).", "r²SCAN relaxation, 2 runs (spin-polarised): 10 s (5 atoms, 972 k-points, 4 steps) and 27 s (10 atoms, 240 k-points, 6 steps) on 16 vCPUs (AMD EPYC).", "r²SCAN single point with band energies (10 atoms, 525 k-points, bands at 314 k-points, spin-polarised): 66 s on 16 vCPUs (AMD EPYC).", "Together these used 58 vCPU-minutes."]}}